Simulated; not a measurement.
{"property": "capture of carriers at a defect's level", "host": "silicon", "formula": "Si", "space_group": "Fd-3m", "defect": "Te on a site of Si", "symbol": "Te_Si", "level": "(+2/+1)", "series": ["Capture at the levels of Te_Si in silicon", "Capture at the (+2/+1) level of Te_Si in silicon, alone and with a neighbouring defect", "Capture at the (+2/+1) level of defects on a site of Si in silicon", "Capture at the (+2/+1) level of Te on a group-IV site, in several hosts"], "method": "Every value is calculated by DFT, and not measured, in our plane-wave PAW DFT code. Each is under its method's name: the screened hybrid HSE06; DD-r²SCAN, which is r²SCAN with a share of 1/ε∞ = 0.089 of unscreened exact exchange; the middle-range hybrid HISS; or plain r²SCAN, whose gap is too narrow. The cell has 216 sites, on r²SCAN's lattice, with a shifted 2×2×2 k-mesh and smooth cutoffs centred on 300 eV (HSE06, DD-r²SCAN, HISS and r²SCAN). Each charge's start came from a search of many sites, shapes and spins in r²SCAN and HSE06, on an earlier build. HSE06 relaxed those starts. To find two states that a downhill path joins, one charge's structure is then given the other charge and relaxed. Each method relaxed both states at those spins, and followed each along the line through the minima, with closed shells kept unpolarised. Lower electronic states were searched for at both minima's structures, and not at the other points. The points take a looser SCF tolerance than the default, which moved a test's energy by under 0.2 meV. Where the carrier leaves its orbital on the defect, the difference of the two curves is extended as a straight line. Levels have Kumagai and Oba's correction (Phys. Rev. B 89, 195205), and count from that method's own band edges. Cross-sections follow Alkauskas, Yan and Van de Walle (Phys. Rev. B 90, 075202), on each method's anharmonic curves. All take HSE06's electron–phonon coupling with the bands within 26 meV of the edge, uncorrected for the cell's charge, and a point charge's Sommerfeld factor at HSE06's harmonic mean mass. That analysis is by our own code. There is no spin–orbit coupling, dispersion term, vibrational entropy or narrowing of the gap by vibrations.", "lab_check": {"result": "This kind missed most of the marks that were set before it was compared with measurements. Only its levels passed. The figures are HSE06's, mostly for Si, Ge and GaN, and no gate oxide or silicon nitride was checked.", "levels": "Passed in HSE06 and DD-r²SCAN, and missed in the other two. 55 of 57 were found, and missed by 0.13 eV on average (10% of the gap), and by up to 0.67. DD-r²SCAN's missed by 0.13, HISS's by 0.18 and r²SCAN's by 0.28. Differences within a host missed by 0.14 eV, which is 90% of their mean size, though those over 0.2 eV had the right sign in 93% of pairs. The only three in oxides (Ga₂O₃ and ZnO) were all about 0.4 eV too shallow (34 to 71% of their depth). HSE06's gaps of GaN and AlN are 8% too narrow, and the other hybrids' 5 to 16% too wide. Oxides' gaps may be further off.", "relaxation_energies": "Missed. 20 were too large by 0.17 eV on average (53% of the measured mean), as an offset and not a factor, and the other hybrids' were larger still. In GaN about 0.07 eV of that comes from how the measured ones are defined. Changes within a host were good to 28%, and those over 0.1 eV had the right sign in 96% of pairs. Ten phonon energies were 37% too low, largely as they leave out the ions beyond the cell.", "light": "Missed. All 16 energies were too low, by 0.45 eV on average (17%; DD-r²SCAN's missed by 12% and HISS's by 11%) and by up to 1.3 in ZnO, though changes over 0.2 eV within a host all had the right sign. Ten widths in GaN were within 11% on average, but their order was unreliable.", "cross_sections": "Missed badly. 30 of 44 got a value. The 16 that release under three times their relaxation energy were off by a median factor of 10, and by up to 10⁵. The other 14 were off by a median factor of about 6,000, and by up to 10¹⁰ or more, nearly all too low, as were all 7 at attractive centres.", "barriers": "Missed. The cross-sections' own had a value for only 11, which missed by 0.02 eV on average, or as much as their size. Of the 16 classical barriers on the curves, 8 were under 0.1 eV, and the rest were 0.12 to 2.3 eV. So a high barrier or a small cross-section here doesn't show that the real capture is slow."}, "known_error": "A random sample, of 69 levels of 25 defects, was repeated in HSE06 in a cell about twice as large, at one k-point. In gaps over 2 eV the levels moved by 0.3% of the gap on average, the relaxation energies by 1.5% of their mean and the barriers by 5% of theirs. In narrower gaps those were 1.3%, 7% and 27%, the last mostly in a few cases. Cross-sections typically moved under twofold, but at worst by over 10⁵ (in Ge). By the later, fuller set of those repeats, about one in nine distances between the minima, and one in seven Huang–Rhys factors, moved by 10% or more. Searching 26 crossings in all coordinates changed their barriers by about 20% of their mean, and lowered 5 by over 0.1 eV. In a small cell, VASP's HSE06 repeated 172 sums of the two relaxation energies to 0.3% of their mean in the wider gaps, and to 0.5% in the narrower. In one more it ended in another electronic state, and was 55% higher. A barrier that rests on an extended curve is rough. Searching 61 defects again, with three times the random moves, found a lower state at 7 of their 183 stable charges (4%).", "definitions": "Q is the mass-weighted distance along the straight line from the higher charge's minimum (x = 0) to the lower's (x = 1). A charge's relaxation energy is its energy at the other's structure above its own minimum. Its phonon energy is from the cell's curvature along Q about that minimum, and its Huang–Rhys factor counts the phonons in its relaxation. A barrier on the curves is the least classical energy at which the two states meet, with the carrier at its band's edge. Tunnelling or a crossing off the line can make a real activation energy far lower, and a repulsive centre's field adds to it. Marcus's is (released − λ)²/4λ, for the mean relaxation energy λ, where the two are within twofold. A capture is inverted if it releases more than the final charge's relaxation energy. Light's energies are vertical ones, between the level and that band's edge. They're given where they lie in the gap and both charges keep the carrier on the defect, and don't show that it glows. A width is at half height, for a Gaussian. It takes one vibration along the line for all those in the cell, and so is narrower than they would give wherever soft and stiff ones both take part. A cross-section is for direct capture by many phonons alone, into one final structure, and is the coefficient over √(3kT/m), with the density-of-states mass. It leaves out capture through excited or hydrogen-like states, other vibrations, Auger capture and light, so a real one can be far larger. The carrier is taken to be in its band, though many oxides trap holes by themselves. A host's atom between the sites, with an empty site beside it, has sometimes just swung aside by about 1 Å, with its bonds whole. A small v is a vacancy.", "band_gap_eV": {"HSE06": 1.14, "DD-r²SCAN": 1.15, "HISS": 1.42, "r²SCAN": 0.77}, "level_above_valence_band_eV": {"HSE06": 0.73, "DD-r²SCAN": 0.67, "HISS": 1.01, "r²SCAN": 0.39}, "distance_between_the_minima_u½Å": {"HSE06": 0.4, "DD-r²SCAN": 0.42, "HISS": 0.39, "r²SCAN": 0.38}, "longest_move_of_an_atom_Å": {"HSE06": 0.03, "DD-r²SCAN": 0.03, "HISS": 0.03, "r²SCAN": 0.03}, "states": [{"charge": 2, "net_spin_μB": 0, "structure_in_HSE06": "One Te lies on a 4-fold site of Si, with 4 Si at 2.62 Å.", "relaxation_energy_eV": {"HSE06": 0.03, "DD-r²SCAN": 0.03, "HISS": 0.03, "r²SCAN": 0.03}, "phonon_energy_meV": {"HSE06": 38, "DD-r²SCAN": 38, "HISS": 39, "r²SCAN": 38}, "Huang_Rhys_factor": {"HSE06": 0.73, "DD-r²SCAN": 0.8, "HISS": 0.73, "r²SCAN": 0.66}}, {"charge": 1, "net_spin_μB": 1, "structure_in_HSE06": "One Te lies on a 4-fold site of Si, with 4 Si at 2.65 Å.", "relaxation_energy_eV": {"HSE06": 0.03, "DD-r²SCAN": 0.03, "HISS": 0.03, "r²SCAN": 0.02}, "phonon_energy_meV": {"HSE06": 37, "DD-r²SCAN": 37, "HISS": 38, "r²SCAN": 36}, "Huang_Rhys_factor": {"HSE06": 0.71, "DD-r²SCAN": 0.8, "HISS": 0.7, "r²SCAN": 0.65}}], "electron_capture": {"reaction": "Te_Si(+2) + e⁻ → Te_Si(+1)", "centre": "attractive", "energy_released_eV": {"HSE06": 0.41, "DD-r²SCAN": 0.48, "HISS": 0.41, "r²SCAN": 0.38}, "barrier_rests_on_an_extended_curve_in": "HSE06, DD-r²SCAN, HISS and r²SCAN", "barrier_on_the_curves_eV": {"HSE06": 2.41, "DD-r²SCAN": "over 2.5", "HISS": "1.6 to 2.5, by where the extension begins", "r²SCAN": "1.6 to 2.4, by where the extension begins"}, "Marcus's_barrier_eV": {"HSE06": 1.34, "DD-r²SCAN": 1.7, "HISS": 1.31, "r²SCAN": 1.3}, "emitted_light_eV": {"HSE06": 0.38, "DD-r²SCAN": 0.45, "HISS": 0.38, "r²SCAN": 0.36}, "its_width_at_0_K_eV": {"HSE06": 0.07, "DD-r²SCAN": 0.08, "HISS": 0.07, "r²SCAN": 0.07}, "absorbed_light_that_frees_the_carrier_eV": {"HSE06": 0.43, "DD-r²SCAN": 0.51, "HISS": 0.44, "r²SCAN": 0.41}, "no_cross_section": "No usable electron–phonon coupling was obtained."}, "hole_capture": {"reaction": "Te_Si(+1) + h⁺ → Te_Si(+2)", "centre": "repulsive", "energy_released_eV": {"HSE06": 0.73, "DD-r²SCAN": 0.67, "HISS": 1.01, "r²SCAN": 0.39}, "barrier_on_the_curves_eV": {"HSE06": "over 2.5", "DD-r²SCAN": "over 2.5", "HISS": "over 2.5", "r²SCAN": 1.06}, "Marcus's_barrier_eV": {"HSE06": "over 2.5", "DD-r²SCAN": "over 2.5", "HISS": "over 2.5", "r²SCAN": 1.39}, "emitted_light_eV": {"HSE06": 0.7, "DD-r²SCAN": 0.64, "HISS": 0.98, "r²SCAN": 0.37}, "its_width_at_0_K_eV": {"HSE06": 0.08, "DD-r²SCAN": 0.08, "HISS": 0.08, "r²SCAN": 0.07}, "absorbed_light_that_frees_the_carrier_eV": {"HSE06": 0.76, "DD-r²SCAN": 0.7, "HISS": 1.04, "r²SCAN": 0.42}, "doubts_on_the_cross_section": "In HSE06 the capture releases over three times its relaxation energy, where one vibration gives far too little, and other routes usually take over. The coupling along the line is very weak, as it is where symmetry forbids it, so other vibrations, or a band just past the edge, may carry the capture.", "direct_multiphonon_cross_section_at_300_K_cm²": {"HSE06": "under 1e-24", "DD-r²SCAN": "under 1e-24", "HISS": "under 1e-24", "r²SCAN": "under 1e-24"}, "in_HSE06": {"coupling_eV_per_u½Å": 0.0002, "coupling_taken_at": "Te_Si(+2)", "Sommerfeld_factor_at_300_K": 0.042}}, "agreement_between_methods": {"the_level_lies": {"in the gap's upper half": "HSE06, DD-r²SCAN, HISS and r²SCAN"}, "the_lower_barrier_on_the_curves_is": {"the electron's": "HSE06", "neither, within 0.05 eV or both too high": "DD-r²SCAN"}, "the_electron's_capture_is": {"inverted": "HSE06, DD-r²SCAN, HISS and r²SCAN"}, "the_hole's_capture_is": {"inverted": "HSE06, DD-r²SCAN, HISS and r²SCAN"}, "range_of_λ_among_the_hybrids_as_percent_of_its_mean": 11}, "atoms_in_HSE06": {"orbital_that_takes_the_carrier": "By Löwdin's projections at x = 0.5 and one k-point, which can make like atoms differ, it has 10% on Si3 (mostly p), 10% on Si2 (mostly p), 10% on Si1 (mostly p), 8% on Te1 (mostly s) and 7% on Si4 (mostly p), and 14% on the half of the atoms that is furthest from the defect.", "bonds_and_near_distances_that_change_most_Å_from_+2_to_+1": ["Si2–Te1 2.620 → 2.649", "Si3–Te1 2.620 → 2.649", "Si4–Te1 2.620 → 2.648", "Si1–Te1 2.620 → 2.648", "Si6–Si1 2.348 → 2.336", "Si5–Si1 2.347 → 2.336"], "columns": "atom | place at x = 0, in Å from the defect's middle | move to x = 1, in Å | moments at x = 0 and 1, in μB", "nearest_atoms": ["Te1 | 0.00 0.00 0.00 | 0.00 0.00 0.00 | 0.00 0.04", "Si1 | -1.51 -1.51 1.51 | -0.02 -0.02 0.02 | 0.00 0.07", "Si2 | 1.51 1.51 1.51 | 0.02 0.02 0.02 | 0.00 0.07", "Si3 | 1.51 -1.51 -1.51 | 0.02 -0.02 -0.02 | 0.00 0.07", "Si4 | -1.51 1.51 -1.51 | -0.02 0.02 -0.02 | 0.00 0.07", "Si5 | -2.76 -2.76 -0.03 | 0.00 0.00 0.01 | 0.00 0.01", "Si6 | -2.76 0.03 2.76 | 0.00 -0.01 0.00 | 0.00 0.01"]}, "curves_in_HSE06": {"columns": "x | Q in u½Å | the cell's energy in eV above its own minimum, of Te_Si(+2) | of Te_Si(+1). Brackets mark a point that the curve leaves out, as one charge's electrons are changing their state there or before it, and a dash one that wasn't obtained.", "points": ["-9.04 | -3.62 | 2.619 | –", "-6.77 | -2.71 | 1.415 | (1.667)", "-4.53 | -1.82 | 0.613 | (0.826)", "-2.25 | -0.90 | 0.146 | 0.280", "0.00 | 0.00 | 0.000 | 0.026", "0.50 | 0.20 | 0.007 | 0.006", "1.00 | 0.40 | 0.028 | 0.000", "3.32 | 1.33 | 0.295 | 0.136", "5.89 | 2.36 | 0.897 | 0.590", "8.60 | 3.45 | 1.849 | 1.386", "11.56 | 4.63 | 3.209 | 2.582"]}, "repeats": {"HSE06_in_64_sites_at_one_k_point": "A carrier spread over the cell.", "HSE06_in_512_sites_at_one_k_point": {"level_above_valence_band_eV": 0.74, "distance_u½Å": 0.51, "relaxation_energies_eV": [0.03, 0.03], "barriers_eV": {"hole": "over 2.5"}, "cross_sections_at_300_K_cm²": {"electron": 2.4e-21, "hole": "under 1e-24"}}}, "host_crystal": {"primitive_cell_Å": ["0.0000 2.7221 -2.7221", "-2.7221 -2.7221 0.0000", "0.0000 2.7221 2.7221"], "supercell_matrix": [[-3, -6, -3], [-3, 0, 3], [-3, 0, -3]], "nearest_image_Å": 16.3, "means_over_directions_in_HSE06": {"optical_permittivity": 11.22, "static_permittivity": 11.2}, "masses_of_one_band_and_valley_in_HSE06": {"electron": {"density_of_states": 0.32, "harmonic_mean": 0.26}, "hole": {"density_of_states": 0.57, "harmonic_mean": 0.22}}}, "run_times": ["HSE06 relaxation and search for lower electronic states in our DFT code, 2 runs (216 atoms): 34 to 37 s each on one H200.", "HSE06 relaxation and search for lower electronic states in our DFT code (216 atoms): 28 s on one H100.", "HSE06 in our DFT code: both charges' relaxations, the points of both curves, and the searches for lower electronic states, 3 runs (64 to 512 atoms): 71 to 520 s each on one H200.", "HSE06 relaxation of the perfect supercell, and band edges in the primitive cell, in our DFT code, 3 runs (64 to 512 atoms): 11 to 23 s each on one H200.", "HSE06 electron–phonon couplings with the band edges in our DFT code, 2 runs (216 to 512 atoms): 212 to 759 s each on one H200.", "DD-r²SCAN in our DFT code: both charges' relaxations, the points of both curves, and the searches for lower electronic states (216 atoms): 312 s on one H200.", "DD-r²SCAN relaxation of the perfect supercell, and band edges in the primitive cell, in our DFT code (216 atoms): 19 s on one H200.", "HISS in our DFT code: both charges' relaxations, the points of both curves, and the searches for lower electronic states (216 atoms): 269 s on one H200.", "HISS relaxation of the perfect supercell, and band edges in the primitive cell, in our DFT code (216 atoms): 29 s on one H100.", "r²SCAN in our DFT code: both charges' relaxations, the points of both curves, and the searches for lower electronic states (216 atoms): 895 s on 32 vCPUs (AMD EPYC).", "r²SCAN relaxation of the perfect supercell, and band edges in the primitive cell, in our DFT code (216 atoms): 36 s on 32 vCPUs (AMD EPYC)."]}